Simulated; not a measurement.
{"formula": "PbMgSn2Br8", "space_group": "P2/m", "property": "Mössbauer parameters", "of": {"nucleus": "119Sn"}, "method": {"name": "r²SCAN+rVV10", "program": "dft", "known_error": "In our tests its isomer shifts missed 27 measured ones by 0.12 mm/s on average, and its splittings were typically a quarter off, and too large for tin(II)."}, "notes": ["The parameters are for atoms at rest. Velocities are for the γ ray of 23.87 keV. The splitting has the sign of eQVzz, for the excited level's tabulated quadrupole moment Q of −132 mb (Stone, IAEA, INDC(NDS)-0833, 2021).", "The isomer shift is against CaSnO₃ or SnO₂, from the density at the nucleus by a straight line that is fitted to the measured shifts of 27 sites. How well it ranks similar crystals hasn't been tested.", "Spin–orbit coupling is left out, which can move the gradients at and beside Pb and Sn. In our tests it moved some heavy elements' by next to nothing, and Bi's in Bi₂Se₃ by over half.", "Where the asymmetry is near 1, the signs and Vzz's axis say little.", "The remaining notes are on the crystal's structure and ground state.", "Without spin–orbit coupling, the gap in r²SCAN+rVV10 of a halide of Tl or Pb is typically about 10% too narrow.", "With spin–orbit coupling a gap in r²SCAN+rVV10 is usually too narrow, so it needn't be nearer the real one than the gap without."], "values": {"sites": {"Sn": {"isomer_shift_mm_per_s": 4.25, "quadrupole_splitting_mm_per_s": -0.15, "Vzz_1e21_V_per_m2": 1.62, "asymmetry": 0.89, "Vzz_axis": "towards a neighbouring Br"}}}, "structure": {"cell": {"a": 6.567, "b": 8.587, "c": 6.935, "beta": 90.47}, "sites": [["Pb", "1a", 0, 0, 0], ["Mg", "1b", 0, 0.5, 0], ["Sn", "2l", 0.5, 0.2627, 0.5], ["Br", "2m", 0.2533, 0, 0.6421], ["Br", "2n", 0.2255, 0.5, 0.673], ["Br", "4o", 0.2415, 0.2759, 0.1446]], "relaxed_in": "r²SCAN+rVV10", "starting_structure": "a calculated one from the Alexandria database"}, "ground_state": {"method": "r²SCAN+rVV10", "program": "dft", "energy_above_hull_meV_per_atom": 64, "magnetic_order": "none"}, "notes_on_the_results": {"notes": ["By Löwdin's projections, Sn's valence shell holds 1.96 s and 1.41 p electrons, of which the p orbital along the axis of Vzz holds 0.46 electrons, and the two across it 0.47 each on average. These counts move charge from anions to cations, so they compare only between sites with like neighbours, and to about 0.03 electron. In our tests an imbalance of under 0.2 electron followed the gradient poorly. In a few test crystals an s electron was worth about +3.6 mm/s of shift, and a p electron −0.4."]}, "run_times": {"this_property": ["r²SCAN+rVV10 single point with electric field gradients (12 atoms, 96 k-points): 12 s on 16 vCPUs (Intel Xeon).", "r²SCAN+rVV10 single point (12 atoms, 96 k-points): 12 s on 16 vCPUs (Intel Xeon).", "Together these used 6.4 vCPU-minutes."]}}